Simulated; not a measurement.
{"material": "amorphous SiO₂/largely crystalline HfO₂ with an oxide layer of 50% Al and 50% In", "family": "dipole layers between amorphous silica and largely crystalline hafnia", "design": {"dopant": "Al", "codopant": "In", "share": 50}, "added_cations_1e14_per_cm2": {"Al": 3.63, "In": 3.63}, "method": "Learned potentials made this structure. NEP89 quenched the two films, and PET-MAD relaxed them, and then, with every mass set to 25 u, melted the middle of the stack at 5000 K, held it at 3200 K for 4.5 ps, cooled it to 1400 K in 9 ps and then to 100 K, and relaxed it. r²SCAN at 500 eV (PAW, Γ point, dipole correction) then relaxed it for up to 12 steps, towards 0.12 eV/Å. Atoms tagged 0 stayed where the potentials put them, and those tagged 2 moved as one body. The undoped stacks' and crystalline oxides' values were calculated beforehand in the DFT code, with the same PAW files. A threshold shift is the vacuum step of a blank, which is the same stack with a layer of HfO₂, less this stack's.", "check_against_measurements": "This method missed its check: for six elements, differences between mean shifts were 0.32 V off, where 0.25 was allowed and predicting no change gives 0.44. That supports a large change's direction, and not its size. The other quantities are unchecked. Measured with Al alone, in other stacks: +40 mV for each 10¹⁴/cm² (Suarez-Segovia et al., IEEE Electron Device Letters), and +0.12 V for 0.56 nm of its oxide (Zheng et al., IEEE Transactions on Electron Devices, 2022). No measured shift was compared for In.", "limits": "There is no silicon channel, gate metal or fixed charge, and the layer was put at the interface by hand. The potentials have no explicit long-range electrostatics. PET-MAD's energies favour large dipoles more than r²SCAN's do, so it probably exaggerates differences between layers. The slab's free faces can set its gap. The melt's height is fixed by an assumed volume for each oxide, which the added thickness mostly repeats.", "note": "This is one small glass. Its step scatters from glass to glass by 0.6 to 1.2 V, depending on the layer, so only the mean of many is a prediction. A state's shares are as the DFT code divides it among the atoms, and another division would give other shares.", "zero_of_the_shifts": "The blank only adds HfO₂ to HfO₂, which should shift nothing, yet its vacuum step lies 0.26 ± 0.05 V from that of the stack with no layer, for an unknown cause. So the zero of these shifts is unsure by about that much, and those from the blank were mostly more negative than the measured ones.", "threshold_shift_of_all_cells_V": {"mean": 0.037, "standard_error": 0.075, "cells": 128, "mean_from_the_stack_with_no_layer": 0.302}, "r2SCAN": {"vacuum_step_hafnia_less_silica_eV": -2.867, "slab_gap_eV": 2.726, "highest_filled_state_shares": {"O": 0.96, "Si": 0.03, "Hf": 0.0, "Al": 0.01, "In": 0.0}, "lowest_empty_state_shares": {"O": 0.51, "Si": 0.01, "Hf": 0.08, "Al": 0.02, "In": 0.37}, "threshold_shift_V": 2.099, "largest_force_left_eV_per_angstrom": 0.078, "dopants": {"Al": {"effective_coordination_number": 4.16, "oxygen_bond_angstrom": 1.795, "share_of_its_oxygens_on_Si": 0.31, "share_of_its_oxygens_on_Hf": 0.69}, "In": {"effective_coordination_number": 5.53, "oxygen_bond_angstrom": 2.176, "share_of_its_oxygens_on_Si": 0.12, "share_of_its_oxygens_on_Hf": 0.88}}, "Si_O_Si_bridges": 43, "oxygens_on_one_Si": 10, "O_O_bonds": 0}, "structure_from_the_learned_potentials": {"cell_angstrom": [10.5, 10.5, 29.0], "elements": "O Si Si O O Si Si O O Si O O O O O O Si Si O O O O O Si O O O O O Si O O Si Si Si O O O O O Si O Si O O Si O Si O O O O O O Si Si Si O Si O Si O O O O O Si Si Si O O O O O Hf O O O O O Hf O Hf O Hf O O O O Hf O O O O O Hf O Hf Hf O Hf O O Hf Hf O O O O Hf O O Hf O O Hf Hf O Hf Hf O Hf Hf O O O Hf O O O O Hf O Hf O O Hf Hf O O O O O O O O Al Al O In O O O In Al In O O O In O O Al O", "tags": "10001001011011011111001100001111101001110010110010011001110010110010011122221221212122121122222112222121121211221221121211111121211221122211111111111111111111111111", "positions_angstrom": [[1.115, 2.852, 11.034], [0.858, 0.258, 6.671], [0.683, 7.931, 6.323], [0.767, 7.976, 7.953], [7.499, 6.183, 12.819], [5.648, 7.048, 6.578], [1.409, 3.101, 6.736], [4.116, 3.372, 12.338], [6.904, 7.275, 5.526], [3.844, 1.876, 11.658], [0.046, 0.532, 12.218], [8.52, 2.298, 8.199], [5.211, 1.05, 11.495], [6.612, 9.63, 12.066], [2.857, 6.079, 8.043], [2.749, 1.222, 12.637], [4.267, 3.843, 13.876], [6.445, 0.24, 10.848], [9.752, 5.728, 11.672], [2.325, 9.065, 9.833], [10.346, 3.455, 6.478], [1.143, 9.414, 5.789], [0.157, 1.765, 16.288], [0.033, 9.517, 11.761], [4.306, 6.373, 5.922], [8.108, 4.556, 6.977], [7.948, 8.412, 7.61], [8.141, 2.042, 5.726], [5.514, 7.658, 13.626], [7.954, 2.794, 9.627], [4.421, 2.392, 14.678], [0.623, 5.522, 9.493], [4.385, 0.806, 15.065], [8.178, 8.204, 5.989], [5.301, 9.086, 12.886], [1.36, 10.481, 8.194], [1.685, 6.778, 5.795], [3.355, 1.923, 10.113], [6.301, 9.72, 9.568], [3.088, 4.506, 14.83], [8.206, 0.493, 6.279], [6.148, 6.028, 7.726], [8.951, 5.47, 13.052], [6.993, 0.261, 7.374], [2.955, 4.403, 9.957], [2.663, 8.327, 11.213], [1.627, 2.932, 8.323], [8.802, 3.104, 6.802], [10.238, 9.306, 10.146], [5.395, 8.51, 7.307], [6.852, 3.969, 9.228], [9.162, 3.642, 10.302], [4.038, 8.828, 11.898], [9.749, 0.4, 6.793], [2.838, 5.842, 6.449], [2.171, 2.993, 9.844], [6.332, 6.294, 13.923], [5.43, 4.947, 13.905], [6.639, 9.308, 8.042], [1.596, 1.596, 6.103], [9.667, 5.197, 10.152], [2.412, 4.269, 6.163], [1.08, 6.66, 18.017], [7.484, 1.466, 10.46], [9.667, 7.594, 5.8], [8.064, 9.692, 5.284], [2.256, 5.769, 9.544], [0.899, 9.18, 9.044], [7.376, 5.182, 8.294], [8.531, 5.924, 9.197], [7.98, 8.977, 15.154], [2.696, 6.772, 10.749], [4.649, 6.517, 21.904], [4.319, 8.266, 23.715], [3.171, 10.017, 23.289], [7.128, 4.767, 23.669], [8.579, 8.313, 19.799], [9.572, 8.27, 23.712], [7.171, 10.02, 21.71], [6.038, 4.896, 20.158], [0.507, 1.267, 22.183], [6.368, 6.068, 17.99], [5.764, 4.766, 22.191], [8.744, 4.3, 16.63], [3.174, 3.017, 23.287], [1.876, 4.772, 23.665], [6.975, 6.38, 15.384], [7.177, 6.511, 21.708], [8.51, 4.651, 19.413], [7.437, 9.961, 19.53], [4.647, 3.017, 21.896], [4.645, 10.02, 21.905], [9.898, 6.521, 21.9], [1.874, 1.267, 23.655], [9.571, 4.772, 23.716], [2.282, 9.996, 19.656], [3.38, 8.152, 19.724], [8.427, 6.517, 23.292], [5.762, 1.269, 22.194], [9.569, 1.263, 23.711], [8.425, 3.018, 23.298], [5.404, 0.798, 16.374], [1.921, 3.021, 21.703], [2.04, 2.974, 19.576], [7.256, 3.061, 19.629], [7.177, 3.018, 21.711], [8.368, 1.425, 19.278], [9.897, 3.021, 21.907], [3.37, 4.558, 19.668], [10.269, 4.936, 18.069], [9.891, 10.017, 21.894], [7.13, 8.267, 23.661], [9.63, 8.222, 14.408], [1.921, 10.014, 21.702], [1.926, 6.517, 21.703], [4.587, 1.462, 18.287], [7.527, 6.536, 19.636], [4.316, 1.272, 23.715], [4.691, 8.207, 18.198], [3.173, 6.516, 23.29], [3.014, 2.594, 17.664], [7.387, 10.395, 16.258], [2.292, 6.406, 19.646], [6.02, 8.135, 19.965], [1.041, 4.662, 16.46], [3.831, 10.044, 18.208], [0.512, 4.771, 22.188], [8.892, 6.664, 17.779], [1.878, 8.269, 23.66], [0.807, 4.955, 20.02], [1.209, 9.872, 17.858], [8.425, 10.016, 23.291], [7.128, 1.271, 23.67], [9.387, 2.934, 15.134], [0.338, 3.088, 18.522], [4.318, 4.763, 23.71], [0.511, 8.271, 22.184], [5.76, 8.268, 22.191], [8.852, 9.996, 17.731], [5.711, 3.279, 18.261], [0.882, 8.32, 20.083], [0.805, 1.061, 20.022], [0.685, 2.71, 14.018], [3.299, 1.356, 19.88], [3.245, 8.127, 16.455], [0.692, 8.738, 15.476], [7.69, 5.755, 16.768], [1.096, 1.88, 12.489], [2.869, 0.458, 15.582], [1.954, 2.782, 15.755], [6.377, 9.46, 17.872], [5.971, 1.176, 19.925], [9.728, 6.28, 14.251], [2.494, 6.142, 16.235], [2.067, 9.497, 16.264], [10.178, 8.332, 18.314], [3.869, 6.208, 18.003], [9.387, 8.761, 12.59], [1.405, 8.678, 12.188], [10.193, 1.126, 18.171], [8.738, 3.962, 13.556], [8.058, 1.539, 15.463], [4.947, 4.898, 18.722], [4.998, 10.19, 14.074]]}, "structure_after_r2SCAN": {"cell_angstrom": [10.5, 10.5, 29.0], "elements": "O Si Si O O Si Si O O Si O O O O O O Si Si O O O O O Si O O O O O Si O O Si Si Si O O O O O Si O Si O O Si O Si O O O O O O Si Si Si O Si O Si O O O O O Si Si Si O O O O O Hf O O O O O Hf O Hf O Hf O O O O Hf O O O O O Hf O Hf Hf O Hf O O Hf Hf O O O O Hf O O Hf O O Hf Hf O Hf Hf O Hf Hf O O O Hf O O O O Hf O Hf O O Hf Hf O O O O O O O O Al Al O In O O O In Al In O O O In O O Al O", "tags": "10001001011011011111001100001111101001110010110010011001110010110010011122221221212122121122222112222121121211221221121211111121211221122211111111111111111111111111", "positions_angstrom": [[1.142, 2.689, 10.99], [0.858, 0.258, 6.671], [0.683, 7.931, 6.323], [0.767, 7.976, 7.953], [7.563, 5.837, 12.727], [5.648, 7.048, 6.578], [1.409, 3.101, 6.736], [4.067, 3.161, 12.294], [6.904, 7.275, 5.526], [3.827, 1.686, 11.58], [-0.03, 0.385, 12.283], [8.52, 2.298, 8.199], [5.208, 0.884, 11.503], [6.689, 9.51, 12.024], [2.857, 6.079, 8.043], [2.728, 0.973, 12.507], [4.311, 3.568, 13.826], [6.481, 0.165, 10.844], [9.869, 5.572, 11.669], [2.325, 9.059, 9.848], [10.346, 3.455, 6.478], [1.143, 9.414, 5.789], [0.207, 1.399, 16.155], [0.029, 9.386, 11.768], [4.306, 6.373, 5.922], [8.108, 4.556, 6.977], [7.948, 8.412, 7.61], [8.141, 2.042, 5.726], [5.631, 7.393, 13.464], [7.932, 2.771, 9.618], [4.482, 2.083, 14.584], [0.626, 5.441, 9.431], [4.459, 0.504, 14.998], [8.178, 8.204, 5.989], [5.401, 8.853, 12.791], [1.36, 10.481, 8.194], [1.685, 6.778, 5.795], [3.397, 1.841, 10.031], [6.307, 9.67, 9.57], [3.164, 4.2, 14.816], [8.206, 0.493, 6.279], [6.148, 6.028, 7.726], [9.026, 5.163, 12.985], [6.993, 0.261, 7.374], [2.952, 4.347, 9.974], [2.675, 8.26, 11.187], [1.627, 2.932, 8.323], [8.802, 3.104, 6.802], [10.244, 9.257, 10.154], [5.395, 8.51, 7.307], [6.852, 3.969, 9.228], [9.155, 3.587, 10.306], [4.091, 8.668, 11.858], [9.749, 0.4, 6.793], [2.838, 5.842, 6.449], [2.204, 2.922, 9.818], [6.39, 6.003, 13.811], [5.472, 4.669, 13.817], [6.639, 9.308, 8.042], [1.596, 1.596, 6.103], [9.688, 5.127, 10.12], [2.412, 4.269, 6.163], [1.149, 6.28, 17.916], [7.459, 1.438, 10.458], [9.667, 7.594, 5.8], [8.064, 9.692, 5.284], [2.249, 5.702, 9.514], [0.899, 9.18, 9.044], [7.376, 5.182, 8.294], [8.539, 5.894, 9.222], [8.054, 8.584, 15.077], [2.648, 6.716, 10.72], [4.733, 6.101, 21.786], [4.403, 7.85, 23.596], [3.254, 9.601, 23.171], [7.212, 4.351, 23.55], [8.646, 7.916, 19.659], [9.656, 7.854, 23.594], [7.255, 9.604, 21.591], [6.101, 4.497, 20.044], [0.591, 0.851, 22.064], [6.457, 5.634, 17.873], [5.848, 4.35, 22.072], [8.798, 3.914, 16.513], [3.258, 2.6, 23.168], [1.96, 4.356, 23.547], [6.994, 6.061, 15.292], [7.26, 6.095, 21.589], [8.579, 4.25, 19.323], [7.506, 9.561, 19.4], [4.731, 2.601, 21.778], [4.729, 9.604, 21.786], [9.982, 6.104, 21.781], [1.958, 0.851, 23.537], [9.655, 4.356, 23.597], [2.346, 9.602, 19.545], [3.438, 7.761, 19.616], [8.511, 6.101, 23.174], [5.846, 0.853, 22.075], [9.653, 0.847, 23.592], [8.509, 2.602, 23.179], [5.459, 0.493, 16.316], [2.005, 2.605, 21.584], [2.096, 2.576, 19.45], [7.33, 2.668, 19.511], [7.261, 2.601, 21.592], [8.428, 1.032, 19.166], [9.981, 2.605, 21.788], [3.442, 4.153, 19.544], [10.33, 4.539, 17.955], [9.975, 9.601, 21.776], [7.214, 7.851, 23.542], [9.723, 7.896, 14.322], [2.005, 9.598, 21.583], [2.01, 6.1, 21.584], [4.648, 1.074, 18.214], [7.595, 6.14, 19.514], [4.4, 0.855, 23.596], [4.744, 7.832, 18.088], [3.257, 6.1, 23.172], [3.058, 2.185, 17.577], [7.425, 10.015, 16.126], [2.372, 6.005, 19.528], [6.087, 7.721, 19.849], [1.122, 4.277, 16.411], [3.885, 9.662, 18.103], [0.596, 4.355, 22.069], [8.962, 6.26, 17.668], [1.962, 7.853, 23.541], [0.889, 4.555, 19.901], [1.275, 9.516, 17.757], [8.509, 9.6, 23.173], [7.211, 0.855, 23.551], [9.43, 2.563, 15.008], [0.368, 2.686, 18.434], [4.402, 4.347, 23.591], [0.595, 7.854, 22.066], [5.843, 7.852, 22.072], [8.892, 9.62, 17.605], [5.771, 2.877, 18.16], [0.936, 7.923, 19.962], [0.86, 0.659, 19.912], [0.764, 2.497, 13.957], [3.355, 0.96, 19.795], [3.322, 7.768, 16.366], [0.764, 8.338, 15.463], [7.76, 5.383, 16.625], [1.102, 1.69, 12.411], [2.944, 0.111, 15.484], [2.01, 2.429, 15.672], [6.423, 9.075, 17.756], [6.04, 0.768, 19.827], [9.747, 5.953, 14.237], [2.537, 5.802, 16.137], [2.157, 9.143, 16.18], [10.25, 7.949, 18.155], [3.951, 5.832, 17.908], [9.423, 8.517, 12.545], [1.438, 8.608, 12.197], [10.248, 0.738, 18.034], [8.823, 3.637, 13.446], [8.113, 1.144, 15.333], [5.021, 4.5, 18.598], [5.125, 9.879, 14.059]]}, "run_times": ["melt and quench of 2 cells with the learned potential PET-MAD, 64 runs (164 atoms): 1,983 to 5,738 s each on 4 vCPUs (AMD EPYC, Intel Xeon).", "r²SCAN relaxation, 128 runs (164 atoms): 97 to 1,461 s each on 16 vCPUs (AMD EPYC, Intel Xeon).", "HSE06 single point, 4 runs (164 atoms): 412 to 609 s each on 16 vCPUs (AMD EPYC)."]}